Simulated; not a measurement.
{"formula": "Ba(AsF6)(BF4)", "space_group": "Pnma", "property": "surface energy and band edges", "of": {"face": "(0 0 1)", "termination": "half a plane of F, with 2 F at 0.69 Å, As at 1.38 Å, half a plane of F at 1.56 Å and 2 F at 2.13 Å beneath it as cut"}, "method": {"name": "r²SCAN on a slab, with HSE06 for the band edges that are marked so", "program": "dft", "known_error": "In our tests on ten faces, ionisation energies were on average 0.4 eV off in HSE06 and 0.8 in r²SCAN, and up to 1.1 and 1.7 too low (MgO), and seven faces' affinities 0.3 and 0.4 eV off on average, and up to 0.9 and 1.2; the surface energy is untested."}, "notes": ["The band edges are the crystal's own, and leave out the face's states in the gap.", "The cut isn't flat, but goes round some atoms.", "The cut breaks 9.0 Ba–F (2.61 to 2.81 Å) bonds per nm², for the two new faces together.", "The slab is bare and stoichiometric. A learned potential (PET-OMat) chose its cut and starting positions, from which r²SCAN relaxed it, with its middle held. A reconstruction may have been missed.", "The remaining notes are on the crystal's structure and ground state.", "The gap of a halide in r²SCAN is typically 25 to 35% too narrow, by our tests."], "caution": "Some of these results are doubtful; see the notes after them.", "values": {"surface_energy_J_per_m2": 0.3, "ionisation_energy_eV": 10.05, "electron_affinity_eV": 3.48, "ionisation_energy_hse06_eV": 11.23, "electron_affinity_hse06_eV": 3.08, "gap_at_face_eV": 5.97, "filled_surface_states_above_valence_top_eV": 0.6, "tensile_surface_stress_averaged_over_directions_N_per_m": 0.3, "outer_atoms_move_out_from_slab_middle_A": {"F": -1.26}}, "structure": {"cell": {"a": 10.519, "b": 6.346, "c": 11.949}, "sites": [["Ba", "4c", 0.2372, 0.25, 0.1105], ["B", "4c", 0.3602, 0.25, 0.4281], ["As", "4c", 0.4818, 0.25, 0.8009], ["F", "4c", 0.0773, 0.25, 0.815], ["F", "4c", 0.3245, 0.25, 0.3153], ["F", "4c", 0.3864, 0.25, 0.9202], ["F", "4c", 0.4927, 0.25, 0.4353], ["F", "8d", 0.0757, 0.0552, 0.6368], ["F", "8d", 0.115, 0.5555, 0.2427], ["F", "8d", 0.1888, 0.571, 0.9807]], "relaxed_in": "r²SCAN", "starting_structure": "a calculated one from the Materials Project", "slab": {"atoms": 104, "thickness_A": 23.9, "surface_cell": {"a": 6.35, "b": 10.52, "gamma": 90.0}}}, "ground_state": {"method": "r²SCAN", "program": "dft", "energy_above_hull_meV_per_atom": 0, "magnetic_order": "none"}, "notes_on_the_results": {"notes": ["Relaxing moves F atoms by up to 1.8 Å, so the values are of a face that has rearranged, and may no longer end as it was cut.", "The gap is wider than any in our tests, so the band edges may be off by more than in those."]}, "run_times": {"this_property": ["The learned potential PET-OMat, first guess at the structure, which DFT may not use (52 atoms): 12 s on 4 vCPUs (Intel Xeon).", "The learned potential PET-OMat, screening and relaxations of candidate slabs, 4 runs: from 5.7 min (at most 128 atoms, 1 face) to 16 min (at most 200 atoms, 5 faces) on 16 vCPUs, summing to 42 min.", "r²SCAN relaxation in a fixed cell (52 atoms, 6 k-points, cell with vacuum, 12 steps): 37 s on 16 vCPUs (AMD EPYC).", "r²SCAN single point, 3 runs (52 atoms): from 34 s (24 k-points) to 74 s (8 k-points, cell with vacuum) on 4 vCPUs, summing to 2.6 min.", "r²SCAN relaxation in a fixed cell, 5 runs (6 k-points, cell with vacuum): from 59 s (104 atoms, 8 steps) to 2.5 min (156 atoms, 8 steps) on 16 vCPUs (AMD EPYC), summing to 7.0 min.", "r²SCAN single point, 7 runs: from 12 s (52 atoms, 24 k-points) to 2.2 min (156 atoms, 8 k-points, cell with vacuum) on 16 vCPUs (AMD EPYC), summing to 5.6 min.", "r²SCAN single point (52 atoms, 4 k-points, cell with vacuum): 37 s on 4 vCPUs (AMD EPYC).", "r²SCAN single point with band energies, 3 runs (8 k-points, bands at 14 k-points, cell with vacuum): from 56 s (104 atoms) to 3.7 min (156 atoms) on 16 vCPUs (AMD EPYC), summing to 6.6 min.", "r²SCAN single point with band energies, 2 runs (52 atoms, bands at 1 k-point): 26 s (8 k-points) and 34 s (12 k-points) on 4 vCPUs (AMD EPYC).", "HSE06 single point (52 atoms, 12 k-points): 21 s on 32 vCPUs (AMD EPYC).", "HSE06 single point, 2 runs (52 atoms, 4 k-points, cell with vacuum): 61 to 64 s each on 16 vCPUs (AMD EPYC).", "Together these used 17 vCPU-hours.", "These runs were for 3 cuts of its faces together."]}}